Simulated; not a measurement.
{"formula": "Cd", "space_group": "P6_3/mmc", "property": "sound speeds, the Debye temperature, and rough estimates of the thermal conductivity", "method": {"name": "Christoffel's equation for sound, starting from the crystal as relaxed in r²SCAN", "program": "dft", "run_in": "r²SCAN", "by_quantity": ["Debye temperature, longitudinal speed of sound, transverse speed of sound: r²SCAN, from the elastic constants"], "in_general": "The elastic constants, from strained cells in the ground state's own method, give the speeds and the Debye temperature. Cahill's model gives the conductivity of a glass, and Slack's formula a rough one for the crystal, with no scattering calculated and the anharmonicity guessed from Poisson's ratio. In our test on 51 measured crystals, with r²SCAN's elastic constants, Slack's was typically off by a factor of 2.6, either way. The ground state's own program gives the stresses. Our own scripts fit the elastic constants to them, and apply the published formulas."}, "structure": {"cell": {"a": 2.956, "c": 5.846}, "sites": [["Cd", "2c", "1/3", "2/3", 0.25]], "relaxed_in": "r²SCAN", "starting_structure": "a measured one from the Crystallography Open Database"}, "values": {"longitudinal_sound_speed_of_a_polycrystal_in_km/s": 3.05, "shear_sound_speed_of_a_polycrystal_in_km/s": 1.66, "Debye_mean_of_the_sound_speeds_in_km/s": 1.75, "highest_sound_speed_in_any_direction_in_km/s": 3.88, "lowest_sound_speed_in_any_direction_in_km/s": 1.37, "acoustic_impedance_of_a_polycrystal_in_MRayl": 25.7, "Debye_temperature_from_the_elastic_constants_in_K": 186, "least_lattice_thermal_conductivity_at_300_K_by_Cahill's_model_in_W/(m_K)": 0.44, "lattice_thermal_conductivity_at_300_K_by_Slack's_formula_in_W/(m_K)": null}, "notes_on_the_results": {"notes": ["Sound, from the elastic constants by the DFT code's r²SCAN: in a polycrystal 3.05 km/s lengthwise and 1.66 in shear, from a bulk modulus of 47.6 GPa, a shear modulus of 23.1 GPa and a density of 8.44 g/cm³. Its acoustic impedance is 25.7 MRayl.", "The three waves' speeds in km/s are 3.88, 2.17 and 1.37 along a; 2.13, 1.37 and 1.37 along c. Over all directions they range from 1.37 to 3.88.", "Debye temperature: 186 K, from a mean speed of 1.75 km/s, which is over the single crystal's directions and weights the slowest waves most.", "Cahill's model gives 0.44 W/(m K) at 300 K for the conductivity that its lattice would have as a glass, which is roughly the least that it could have.", "In r²SCAN it is a metal, whose electrons carry and scatter heat, so Slack's estimate is left out."]}, "run_times": {"this_calculation": ["r²SCAN relaxation in a fixed cell for the elastic constants, 4 runs (2 atoms, 10,976 k-points): from 4 s (1 step) to 73 s (3 steps) on 16 vCPUs, summing to 1.9 min."]}}